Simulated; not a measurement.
{"formula": "Sc6ZnP2Se3", "space_group": "C2/m", "property": "optical response and colour of a metal", "method": {"name": "r²SCAN", "program": "dft", "known_error": "In our tests on 21 metals, its reflectance near 633 nm missed the measured one by 4 percentage points in the median, but by 19 to 28 in copper, TiN and AuAl₂, and in an earlier test by 38 in VN."}, "notes": ["The spectrum is that of independent particles, without local fields or spin–orbit coupling. The free electrons' damping isn't calculated, but taken as 0.1 eV. The transitions between bands are smeared by 0.1 eV, and their lifetimes, which would smooth peaks and dips, are left out.", "A reflectance is a flat surface's at normal incidence, and the colour is that of its mirror reflection in daylight. They and ε are means over polarisations. The film is free-standing and has that mean ε, and the sunlight is AM1.5G. The sphere is far smaller than the wavelength, and a value for a range is a mean over photon energy.", "The lowest plasmon is taken as the first energy at which ε₁ rises through zero with an ε₂ under 2, or under 5 if that zero is sharp. The strongest peak of energy loss can lie far higher. Over 8 eV ε₁ often grazes zero, so the plasmon can be many eV wide, and another zero could have counted. Its energy hasn't been tested against measurement."], "values": {"unscreened_plasma_energy_of_free_electrons_eV": 2.42, "least_unscreened_plasma_energy_over_polarisations_eV": 2.05, "polarisation_of_plasmon_and_onset": "in the direction in which the crystal conducts best", "lowest_plasmon_eV": 17.65, "interband_onset_eV": null, "reflectance_percent": {"450 nm": 32, "550 nm": 30, "633 nm": 34, "650 nm": 35}, "permittivity_at_633_nm": {"ε1": 1.3, "ε2": 7.5}, "interband_ε2": {"0.5 eV": 53, "0.75 eV": 30, "1 eV": 23, "1.25 eV": 16, "1.5 eV": 11, "2 eV": 7.2, "3 eV": 8.2, "5 eV": 8.1}, "colour_CIELAB": {"L*": 62, "a*": 5, "b*": -1, "C*": 5}, "sunlight_absorbed_by_an_opaque_piece_percent": 55, "daylight_through_a_10_nm_film_percent": 52, "width_of_hyperbolic_range_eV": 0.0, "absorption_of_a_small_sphere_in_water_um2_per_um3": {"400 to 700 nm": 19, "700 to 1350 nm": 11}, "mean_interband_ε2_from_800_to_2500_nm": 24}, "structure": {"cell": {"a": 16.785, "b": 3.775, "c": 7.763, "beta": 104.34}, "sites": [["Sc", "4i", 0.1648, 0, 0.0948], ["Sc", "4i", 0.1731, 0, 0.5702], ["Sc", "4i", 0.4967, 0, 0.7487], ["Zn", "2a", 0, 0, 0], ["P", "4i", 0.3337, 0, 0.6665], ["Se", "2c", 0, 0, 0.5], ["Se", "4i", 0.3321, 0, 0.1693]], "relaxed_in": "r²SCAN", "starting_structure": "a calculated one from the Alexandria database"}, "ground_state": {"method": "r²SCAN", "program": "dft", "energy_above_hull_meV_per_atom": 68, "magnetic_order": "none"}, "notes_on_the_results": {"notes": ["The free electrons' plasma energy is 2.42 eV (2.7 along b, 2.5 at 34° from c and 2.1 at 20° from a). The plasmon is given for light polarised in the direction in which the crystal conducts best. That polarisation's ε₁ first rises through zero at 1.79 eV, but with an ε₂ of 6.8 that is too damped to count as a plasmon. The lowest zero that is sharp, or has little loss, is the plasmon at 17.65 eV.", "Up to 8 eV, the mean ε₂ of the transitions between bands has a local peak of 8.5 at 5.3 eV. For light polarised in the direction in which the crystal conducts best, the ε₂ of the transitions between bands is already over 1 at 0.3 eV, the lowest energy that is looked at, so no onset is given. A clear window, in which it stays under 1 just above the plasmon, is looked for only where the plasmon lies under 5 eV.", "At 633 nm, by axis, ε is −0.16 + 8.5i at 26° from a, 1.8 + 6.1i along b and 2.3 + 7.8i at 12° from c. Depending on the polarisation, the reflectance runs from 29 to 39%, a contrast of 10 points.", "Between 0.5 and 5 eV, a small sphere of it in water absorbs with its most prominent peak at 1.88 eV, where its cross-section for each volume is 20 μm² per μm³ and ε is 0.99 + 6.3i for the polarisation that absorbs most. By 5 eV that cross-section has risen further, to 42. The sphere's plasmon needs ε₁ near −3.5 and a small ε₂.", "From 5.60 eV to 6.86 eV, ε₁ is negative for one polarisation and positive for another, and that is the widest of several such stretches. But to count as hyperbolic it has to be larger in size than ε₂ in both, and no such range is 0.05 eV wide. Within that stretch it comes nearest at 5.87 eV, where ε is −0.81 + 7.8i along b and 0.70 + 6.8i at 35° from c."]}, "run_times": {"this_property": ["r²SCAN single point with independent-particle optics (12 atoms, 288 k-points, 144-point k-mesh for the optics, 168 bands, k·p interpolation between the k-points): 53 s on 16 vCPUs (AMD EPYC)."]}}